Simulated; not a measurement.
{"formula": "AcScRuO6", "space_group": "P312", "property": "magnetic ground state among collinear orders", "method": {"name": "r²SCAN", "program": "dft", "known_error": "On oxides and halides that come out as metals without a U in our tests, it told rightly whether a magnet has a net moment or is an antiferromagnet in 25 of 44, and gave moments to 32 of 38 that have no magnetic order."}, "notes": ["The moments are spins alone, and a site's is that within a sphere whose radius is about 0.4 of its atom's shortest bond. That holds only a third to three quarters of a 4d or 5d ion's spin.", "The values with spin–orbit coupling rest on a further run, with no atom moved and the spins started along c. All the others leave it out.", "The polarisation is averaged over about 0.1 eV.", "Without a U, r²SCAN can turn an insulating oxide or halide with moments into a metal.", "The magnetic orders were compared without spin–orbit coupling, which is strong on Ru, and can change which is lowest.", "r²SCAN can give a metal moments that are too large, or that the real one lacks, and can choose the wrong order."], "caution": "Some of these results are doubtful; see the notes after them.", "values": {"magnetic_order": "ferromagnetic", "kind_of_order_is_decided_in_this_method": true, "net_moment_μB_per_formula_unit": 2.0, "magnetisation_T": 0.18, "site_moments_μB": {"Ru": 1.13, "O": 0.06}, "spin_polarisation_at_fermi_level_percent": 100, "whole_band_gap_of_the_insulating_spin_eV": 1.51, "with_spin_orbit": {"sizes_of_spin_moments_μB": {"Ru": 1.12}, "net_spin_moment_μB_per_formula_unit": 1.99}, "without_it_on_the_same_k_points": {"sizes_of_spin_moments_μB": {"Ru": 1.13}, "net_spin_moment_μB_per_formula_unit": 2.0}, "list_of_orders": [{"order": "parallel spins", "energy_meV_per_magnetic_atom": 0}, {"order": "spins opposed in 1/4 of the Ru–Ru pairs at 5.30 Å", "energy_meV_per_magnetic_atom": 21}, {"order": "spins opposed in half of the Ru–Ru pairs at 5.30 Å", "energy_meV_per_magnetic_atom": 43}, {"order": "spins opposed in 3/4 of the Ru–Ru pairs at 5.30 Å", "energy_meV_per_magnetic_atom": 50}]}, "structure": {"cell": {"a": 5.303, "c": 5.307}, "sites": [["Sc", "1a", 0, 0, 0], ["Ac", "1d", "1/3", "2/3", 0.5], ["Ru", "1e", "2/3", "1/3", 0], ["O", "6l", 0.3575, 0.0515, 0.7935]], "relaxed_in": "r²SCAN", "starting_structure": "a calculated one from the Alexandria database"}, "ground_state": {"method": "r²SCAN", "program": "dft", "energy_above_hull_meV_per_atom": 55}, "notes_on_the_results": {"notes": ["By their coarse meshes of k-points, the list's energies can be several meV off.", "This is the lowest state found from eight collinear starts. The list's distances and energies, per Ru, are from rougher runs with fewer k-points, on the structure relaxed from parallel spins. With the two compared states relaxed and with the full k-points, the best other state of short period (spins opposed in 3/4 of the pairs at 5.30 Å) lies 36 meV per Ru higher. An order that turns over less often, as with two layers up and two down, or unevenly, as with one spin in four, lies closer to parallel spins, at +17.9 meV per Ru with the full k-points, but isn't counted as the best other state. The list leaves out further states, from +60 up.", "The Ru ions lie on a symmetry axis and, by a rough count from the net moment, may have their d level partly filled. Uniform strains that split it led to no clearly lower state, but no run started from a Jahn–Teller distortion that alternates from ion to ion. So r²SCAN could have missed a gap that needs such a distortion, or an order of the orbitals or charges.", "It is a half-metal, with its gap in the minority spin."]}}